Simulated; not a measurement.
{"material": "amorphous Sb₅₂Te₄₈", "family": "infrared chalcogenide glasses", "design": {"base": "Sb", "second": "Te", "second_percent": 48, "third": null, "third_percent": 0, "fourth": null, "fourth_percent": 0}, "nominal_atomic_percent": {"Sb": 52.0, "Te": 48.0}, "method": "One cell of this glass, which learned potentials quenched from the melt and DFT then relaxed. One cell's values scatter about the glass's. The melts were cooled under a load, which was chosen to bring six trial glasses near their measured densities. So fast a quench leaves more disorder than a real glass has, and the composition may really crystallise or unmix. The cells were relaxed in r²SCAN+rVV10 at one k-point, without spin, first by VASP and then more tightly by our DFT code, which moved this cell's atoms by up to 0.14 Å. The density, the neighbours, the spectrum and HSE06's levels are our DFT code's, of the cells as it left them. The moduli, the formation energy and any dielectric constant are VASP's, of the cells as VASP had left them. A cell counts as relaxed if no force is over 0.15 eV/Å. A learned potential proposes how the ions follow a strain or a field, and directions in which it slides are pinned. That can leave one cell's modulus a fifth too high. The moduli are Voigt's averages, an upper bound. Neighbours are counted within 0.4 Å of the sum of their covalent radii but not across four-membered rings, and their means are over the atoms. The mean bond length averages each kind of bond's median. The formation energy is from the elements' crystals and molecules, whose runs had their own cutoff and k-meshes, with no correction. The electrons' responses are plain r²SCAN's. The spectrum is our DFT code's, of independent electrons on a 2×2×2 mesh, with the empty bands raised by HSE06's shift. Tauc's line is fitted where α is 100,000 to 400,000 per cm. The index is at 1550 nm, from that spectrum alone. The index leaves out the defects' absorption, below the Tauc gap or under 0.25 eV in r²SCAN. A nearly gapless cell's index can be a fifth from the others'. In plain r²SCAN this cell's gap is 0.38 eV at Γ, but 0.19 eV on the spectrum's mesh, so a gap at Γ overstates its band gap.", "check_against_measurements": {"summary": "Against measurements on chalcogenide films and glasses, this method's mean error, and its root-mean-square error in a change, were: density 3% low and 4% (32 cases, and 1 with no value); Young's modulus 14% low and 20% (32 cases); index 7% high and 11% (18 cases); dielectric constant κ 4% high and 24% (8 cases, and 2 with no value); Tauc gap 22% low and 29% (27 cases). Over amorphous materials of all sorts, they were 1% high and 2% for 50 bond lengths, and 1% high and 13% for 53 coordination numbers. Between like materials the Tauc gap did no better than predicting no change. There were too few cases to judge dielectric constant κ. No formation energy or thermal conductivity was compared. The check didn't have our DFT code's relaxation, spectra and levels, so the errors with those are untested.", "properties": {"density": {"bar": "met", "least_change_taken_as_resolved": "10%"}, "Young's modulus": {"bar": "missed, with an error in a change of 20%, against a bar of 13% and 44% for predicting no change", "least_change_taken_as_resolved": "22%"}, "refractive index": {"bar": "missed, with an error in a change of 11%, against a bar of 3.5% and 22% for predicting no change", "least_change_taken_as_resolved": "13%"}, "mean bond length": {"bar": "missed, with an error in a change of 2.7% among films, against a bar of 2% and 22% for predicting no change", "least_change_taken_as_resolved": "4%"}, "mean coordination number": {"bar": "missed, with an error in a change of 13% (15% among films), against a bar of 10% and 69% for predicting no change", "least_change_taken_as_resolved": "17%"}}, "failed": {"Tauc gap, between like materials": "an error in a change of 29%, against a bar of 9% and 24% for predicting no change"}}, "atoms_in_the_cell": {"Sb": 52, "Te": 48}, "density_g_per_cm3": 5.837, "youngs_modulus_gpa": null, "mean_coordination": 2.62, "mean_bond_length_angstrom": 2.887, "formation_energy_ev_per_atom": 0.039, "refractive_index": 5.21, "tauc_gap_ev": 0.407, "bulk_modulus_gpa": null, "shear_modulus_gpa": null, "hse06_gap_between_levels_at_gamma_ev": 0.54, "failures": ["It gave no response to a field. As VASP had left it, its Born charges missed their sum rule by over 0.1 e an atom, as a stalled run's can, and it is left out."], "structure_from_the_learned_potential": {"cubic_cell_side_angstrom": 14.935, "positions_angstrom": {"Sb": [[7.611, 3.402, 11.513], [12.696, 6.915, 12.538], [5.84, 7.008, 12.31], [14.746, 10.206, 2.926], [3.677, 1.883, 10.514], [10.389, 13.225, 6.012], [2.959, 5.798, 5.875], [11.588, 12.905, 13.147], [6.25, 6.36, 1.865], [14.273, 9.75, 8.927], [5.126, 1.344, 14.307], [1.504, 6.383, 14.521], [4.632, 0.858, 3.18], [0.102, 0.352, 13.85], [5.429, 2.683, 7.16], [13.679, 4.382, 9.298], [8.035, 14.047, 2.326], [4.825, 12.017, 10.762], [1.737, 2.501, 4.427], [2.286, 12.394, 7.158], [3.494, 8.381, 8.942], [13.333, 13.898, 6.886], [9.477, 6.815, 13.712], [4.142, 9.897, 6.478], [6.262, 9.185, 1.325], [12.046, 3.13, 5.443], [3.983, 7.873, 14.324], [12.853, 6.802, 1.514], [2.634, 13.669, 4.217], [12.976, 12.693, 9.456], [11.448, 6.02, 10.033], [1.146, 5.932, 9.879], [8.993, 1.418, 0.656], [11.565, 14.754, 10.876], [13.746, 5.21, 6.555], [10.215, 7.957, 1.319], [6.462, 0.443, 5.584], [6.93, 6.284, 5.814], [6.733, 10.798, 7.405], [9.279, 9.844, 10.899], [0.559, 13.843, 10.421], [13.906, 2.732, 1.634], [7.136, 5.249, 14.267], [8.17, 3.847, 7.379], [8.504, 9.916, 3.804], [7.651, 12.412, 5.052], [11.475, 10.453, 0.259], [3.481, 10.916, 1.317], [11.189, 10.48, 4.879], [8.951, 13.819, 9.961], [3.018, 4.808, 1.537], [9.256, 0.911, 7.401]], "Te": [[7.855, 0.59, 13.182], [8.328, 12.168, 12.242], [5.095, 13.384, 8.234], [0.942, 7.793, 7.417], [6.1, 9.502, 10.045], [11.907, 10.174, 12.039], [10.718, 5.449, 6.426], [3.402, 14.732, 12.387], [2.958, 10.301, 13.427], [2.21, 8.618, 2.49], [4.89, 7.939, 4.555], [1.215, 0.055, 7.78], [4.717, 5.846, 8.118], [1.41, 3.546, 7.06], [14.52, 1.452, 11.29], [5.244, 13.918, 1.059], [10.787, 14.656, 3.549], [2.529, 2.117, 0.908], [14.531, 11.22, 6.264], [8.491, 8.518, 6.728], [2.222, 11.135, 9.894], [0.771, 4.974, 3.307], [8.571, 5.945, 3.402], [6.694, 2.713, 1.703], [10.601, 4.015, 14.109], [1.466, 4.331, 12.548], [12.194, 12.045, 2.757], [11.609, 4.163, 2.459], [4.646, 3.93, 12.294], [4.774, 11.834, 4.059], [7.76, 5.575, 9.648], [0.188, 8.014, 11.535], [13.686, 4.311, 13.39], [14.285, 1.033, 3.941], [8.565, 11.534, 1.204], [1.297, 12.848, 1.799], [14.164, 9.404, 0.249], [12.485, 0.619, 0.159], [13.118, 7.975, 4.07], [6.397, 1.29, 9.846], [10.629, 3.222, 11.406], [14.502, 12.593, 13.17], [11.9, 8.459, 8.309], [11.92, 1.681, 8.01], [9.892, 11.51, 8.601], [4.84, 4.016, 4.579], [7.352, 9.16, 13.61], [8.805, 1.942, 4.658]]}}, "structure_relaxed_by_dft": {"cubic_cell_side_angstrom": 15.246, "positions_angstrom": {"Sb": [[7.705, 3.442, 11.747], [12.999, 7.053, 12.613], [6.072, 7.462, 12.919], [14.995, 10.216, 2.71], [3.95, 1.793, 10.772], [10.545, 13.314, 6.356], [3.014, 5.805, 6.021], [11.74, 13.209, 13.293], [6.386, 6.518, 1.978], [14.603, 9.945, 9.006], [5.249, 1.384, 14.679], [1.427, 6.306, 14.559], [4.945, 1.057, 3.239], [0.028, 0.371, 14.066], [5.642, 2.71, 7.186], [13.995, 4.477, 9.316], [8.432, 14.333, 2.454], [4.738, 12.254, 10.9], [1.73, 2.602, 4.49], [2.355, 12.69, 7.34], [3.444, 8.496, 8.972], [13.459, 13.933, 6.929], [9.751, 6.757, 13.92], [4.28, 10.053, 6.647], [6.087, 9.323, 1.326], [12.248, 3.253, 5.554], [4.0, 8.171, 14.806], [13.12, 6.744, 1.534], [3.287, 13.972, 4.704], [13.325, 12.98, 9.618], [11.787, 6.107, 10.145], [1.107, 6.053, 9.922], [9.198, 1.408, 0.739], [11.686, 14.919, 10.949], [13.87, 5.394, 6.585], [10.574, 8.004, 1.119], [6.679, 0.481, 5.62], [7.028, 6.492, 5.947], [6.943, 10.886, 7.53], [8.839, 10.101, 11.289], [0.544, 14.212, 10.529], [14.138, 2.797, 1.707], [7.272, 5.48, 14.652], [8.299, 3.994, 7.463], [8.748, 10.333, 3.523], [7.74, 12.565, 5.087], [11.965, 10.395, 0.074], [3.448, 11.401, 1.424], [11.292, 10.827, 4.96], [9.124, 13.902, 9.987], [2.928, 4.851, 1.415], [9.452, 1.157, 7.516]], "Te": [[8.008, 0.671, 13.586], [8.186, 12.61, 12.353], [5.012, 13.621, 8.38], [0.948, 7.959, 7.53], [6.119, 9.758, 10.197], [11.791, 10.422, 12.468], [11.054, 5.74, 6.446], [3.626, 15.087, 12.76], [2.967, 10.557, 13.809], [2.333, 9.06, 2.778], [4.909, 8.085, 4.733], [1.219, 0.015, 7.901], [4.714, 5.985, 8.272], [1.544, 3.514, 7.149], [14.743, 1.482, 11.498], [5.472, 14.33, 1.194], [11.089, 14.769, 3.746], [2.565, 2.142, 0.952], [14.726, 11.355, 6.434], [8.624, 8.635, 6.937], [2.153, 11.293, 10.243], [0.848, 5.063, 3.348], [8.686, 6.318, 3.537], [6.971, 2.763, 1.887], [10.86, 4.086, 14.32], [1.61, 4.252, 12.656], [12.626, 12.479, 3.102], [11.844, 4.325, 2.532], [4.644, 3.959, 12.471], [5.103, 11.902, 4.072], [7.9, 5.524, 9.779], [0.194, 8.06, 11.668], [14.174, 4.73, 13.902], [14.489, 1.26, 4.094], [9.065, 11.949, 1.145], [1.564, 13.332, 2.528], [14.609, 9.335, 0.043], [12.862, 0.641, 0.29], [13.352, 8.215, 3.966], [6.659, 1.36, 10.055], [10.691, 3.219, 11.735], [14.6, 12.953, 13.387], [12.177, 8.577, 8.689], [12.185, 1.669, 8.003], [10.043, 11.472, 8.941], [4.959, 4.123, 4.711], [7.674, 9.464, 14.148], [9.033, 1.896, 4.781]]}}, "structure_as_vasp_had_left_it": {"cubic_cell_side_angstrom": 15.235, "positions_angstrom": {"Sb": [[7.68, 3.448, 11.757], [12.984, 7.11, 12.629], [6.149, 7.379, 12.831], [15.039, 10.253, 2.775], [3.899, 1.847, 10.776], [10.538, 13.318, 6.347], [2.999, 5.807, 5.999], [11.782, 13.216, 13.314], [6.384, 6.488, 1.953], [14.581, 9.946, 9.023], [5.256, 1.399, 14.669], [1.436, 6.333, 14.57], [4.876, 0.988, 3.237], [0.053, 0.384, 14.075], [5.608, 2.689, 7.178], [13.938, 4.487, 9.349], [8.427, 14.291, 2.439], [4.758, 12.263, 10.928], [1.714, 2.58, 4.522], [2.34, 12.678, 7.372], [3.439, 8.481, 8.957], [13.451, 13.992, 6.939], [9.815, 6.763, 13.966], [4.224, 10.027, 6.607], [6.092, 9.296, 1.245], [12.211, 3.253, 5.553], [4.06, 8.12, 14.694], [13.17, 6.784, 1.578], [3.238, 13.942, 4.611], [13.305, 12.994, 9.62], [11.747, 6.156, 10.168], [1.091, 6.041, 9.925], [9.221, 1.412, 0.709], [11.702, 14.952, 10.982], [13.839, 5.394, 6.606], [10.602, 8.025, 1.191], [6.652, 0.456, 5.618], [7.017, 6.457, 5.943], [6.867, 10.914, 7.527], [8.872, 10.099, 11.264], [0.541, 14.223, 10.54], [14.127, 2.784, 1.703], [7.34, 5.434, 14.636], [8.283, 3.952, 7.459], [8.737, 10.249, 3.617], [7.723, 12.57, 5.073], [11.935, 10.457, 0.12], [3.512, 11.369, 1.348], [11.299, 10.791, 4.997], [9.118, 13.96, 10.032], [2.936, 4.869, 1.452], [9.42, 1.07, 7.464]], "Te": [[8.013, 0.671, 13.55], [8.153, 12.587, 12.351], [5.057, 13.611, 8.385], [0.913, 7.942, 7.539], [6.106, 9.753, 10.192], [11.78, 10.409, 12.479], [11.014, 5.744, 6.445], [3.589, 15.082, 12.722], [3.03, 10.513, 13.696], [2.379, 9.024, 2.697], [4.898, 8.045, 4.713], [1.251, 0.045, 7.911], [4.7, 5.964, 8.265], [1.502, 3.526, 7.168], [14.73, 1.511, 11.514], [5.463, 14.298, 1.162], [11.072, 14.747, 3.707], [2.589, 2.153, 0.955], [14.755, 11.389, 6.458], [8.587, 8.663, 6.866], [2.146, 11.339, 10.176], [0.812, 5.029, 3.347], [8.679, 6.278, 3.534], [6.96, 2.736, 1.83], [10.884, 4.041, 14.373], [1.597, 4.267, 12.671], [12.616, 12.43, 3.104], [11.845, 4.336, 2.533], [4.65, 3.991, 12.508], [5.084, 11.86, 4.032], [7.883, 5.518, 9.758], [0.22, 8.074, 11.674], [14.156, 4.763, 13.914], [14.462, 1.241, 4.096], [9.016, 11.853, 1.183], [1.56, 13.296, 2.406], [14.601, 9.385, 0.101], [12.862, 0.572, 0.321], [13.379, 8.232, 4.03], [6.605, 1.384, 10.042], [10.688, 3.262, 11.754], [14.638, 12.942, 13.375], [12.132, 8.614, 8.68], [12.148, 1.655, 8.011], [9.97, 11.553, 8.874], [4.931, 4.106, 4.687], [7.768, 9.385, 14.069], [9.012, 1.875, 4.733]]}}, "notes_on_the_results": {"why_null": "Values of youngs_modulus_gpa, bulk_modulus_gpa and shear_modulus_gpa that aren't known to be sound are left out."}, "run_times": ["melt and quench on a learned NEP in LAMMPS, and an anneal on PET-MAD-S 1.6, 6 runs (100 atoms): 1,256 to 1,446 s each on 4 vCPUs (AMD EPYC, Intel Xeon).", "r²SCAN+rVV10 relaxation in our DFT code, 6 runs (100 atoms): 59 to 474 s each on 8 vCPUs (AMD EPYC, Intel Xeon).", "r²SCAN optical spectrum and HSE06 levels in our DFT code, 6 runs (100 atoms): 127 to 314 s each on 16 vCPUs (AMD EPYC, Intel Xeon)."]}